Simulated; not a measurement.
{"material": "amorphous Si₀.₆Ga₀.₄O₁.₈ on 4H-SiC", "family": "amorphous insulators on GaN and silicon carbide", "design": {"channel": "4H-SiC", "host": "Si", "guest": "Ga", "share": 0.4, "nitrogen": 0}, "what": "one periodic stack of amorphous Si₀.₆Ga₀.₄O₁.₈ and 4H-SiC(0001), with two interfaces", "formula": "Ga16C120H24O84Si144", "method": "Quenched from the melt with the learned potential PET-MAD, and partly relaxed in r²SCAN with the channel's inner planes held. The barriers use this stack's line-up, HSE06 edges for the channel, and dielectric-dependent PBE0 edges for the vibrating glass. The channel is two mirrored halves, whose backs are capped with hydrogen and face each other across a gap.", "check_against_measurements": {"summary": "Barriers for holes were compared with 18 photoemission values from three groups, mostly of simple oxides on GaN. A change of insulator within one group's values was 0.63 eV off, against 1.03 eV for predicting no change, but among the metal oxides alone it was hardly better than predicting no change. Barriers for electrons failed the same check (1.6 eV off, no better than no change), and oxynitrides, the interface's own dipole and the other properties are unchecked.", "properties": {"barrier for holes": {"bar": "missed, with an error in a change of 0.63 eV, where 0.5 was allowed and predicting no change gives 1.03", "least_change_taken_as_resolved": "0.65 eV"}}, "failed": {"barrier for electrons": "an error in a change of 1.63 eV, against a bar of 0.50 and 1.60 for predicting no change"}}, "known_limit": "Against 12 measured cases on GaN and SiC, ten of this method's conduction edges were within about 0.8 eV, as often high as low. MgO's was about 3 eV too low, and that of an oxide of Al and Ti 1.5 eV too high. So a change in the barrier for electrons between insulators was no better than predicting none.", "caveats": ["By our own rule, a cell is partly crystallised if its cations' strongest Bragg peak is over half a perfect crystal's. Glassy ones have 0.15 to 0.4 of it, and some lie between.", "The hybrid's gaps of these glasses can miss those of real films by about 2 eV either way. Silica's is 9.9 eV against a measured 8.9 (Afanas'ev and Stesmans, 2000), and MgO's barriers on GaN are 2.3 eV for holes and 0.1 for electrons, against a measured 1.2 and 2.8 (Supardan and colleagues, 2019)."], "against_photoemission": "This very pair wasn't compared. In the check's SiO₂ on 4H-SiC, the insulator's conduction edge over the channel's valence edge is 0.13 eV above one group's measured value, and the barrier for holes is 0.88 eV above one group's measured value. This design may miss by another amount.", "quench_ps": 13.8, "partly_crystallised": false, "strongest_bragg_peak_of_the_cations": 0.279, "barriers_ev": {"electrons": 1.209, "holes": 2.97}, "r2scan_gap_at_one_k_point_ev": 0.017, "largest_force_left_ev_angstrom": 0.111, "structure_from_learned_potential": {"lattice_angstrom": [[9.228, 5.328, 0.0], [-9.228, 5.328, 0.0], [0.0, 0.0, 48.635]], "sites_fractional": [["Si", 0.9998, 0.5002, 0.5635], ["Si", 0.1715, 0.841, 0.5644], ["Si", 0.0018, 0.0115, 0.5663], ["Si", 0.1678, 0.3376, 0.5633], ["Si", 0.3409, 0.6735, 0.5649], ["Si", 0.3373, 0.1704, 0.5617], ["Si", 0.5027, 0.5012, 0.5639], ["Si", 0.6621, 0.8374, 0.5657], ["Si", 0.5041, 0.9994, 0.5637], ["Si", 0.667, 0.3355, 0.5623], ["Si", 0.8354, 0.6698, 0.5652], ["Si", 0.8338, 0.1707, 0.5624], ["C", 0.1687, 0.67, 0.552], ["C", 0.3371, 0.003, 0.5504], ["C", 0.1682, 0.17, 0.5507], ["C", 0.3358, 0.5033, 0.5514], ["C", 0.5008, 0.835, 0.5491], ["C", 0.5025, 0.337, 0.5489], ["C", 0.6684, 0.6707, 0.5521], ["C", 0.8335, 0.0018, 0.5515], ["C", 0.6668, 0.1694, 0.55], ["C", 0.8344, 0.5029, 0.5504], ["C", 0.002, 0.8408, 0.5525], ["C", 0.0023, 0.3368, 0.5496], ["Si", 0.1673, 0.6675, 0.5126], ["Si", 0.3339, 0.9999, 0.5118], ["Si", 0.1662, 0.1667, 0.5119], ["Si", 0.334, 0.5009, 0.5123], ["Si", 0.5001, 0.8334, 0.5116], ["Si", 0.5006, 0.3342, 0.5111], ["Si", 0.6669, 0.6676, 0.5127], ["Si", 0.8331, 0.9994, 0.5125], ["Si", 0.6663, 0.1667, 0.5116], ["Si", 0.8334, 0.5006, 0.5119], ["Si", 0.0001, 0.8352, 0.5129], ["Si", 0.0005, 0.3341, 0.5115], ["C", 0.1667, 0.5, 0.4989], ["C", 0.3333, 0.8333, 0.4989], ["C", 0.1667, 1.0, 0.4989], ["C", 0.3333, 0.3333, 0.4989], ["C", 0.5, 0.6667, 0.4989], ["C", 0.5, 0.1667, 0.4989], ["C", 0.6667, 0.5, 0.4989], ["C", 0.8333, 0.8333, 0.4989], ["C", 0.6667, 1.0, 0.4989], ["C", 0.8333, 0.3333, 0.4989], ["C", 0.0, 0.6667, 0.4989], ["C", 0.0, 0.1667, 0.4989], ["Si", 0.1667, 0.5, 0.4599], ["Si", 0.3333, 0.8333, 0.4599], ["Si", 0.1667, 1.0, 0.4599], ["Si", 0.3333, 0.3333, 0.4599], ["Si", 0.5, 0.6667, 0.4599], ["Si", 0.5, 0.1667, 0.4599], ["Si", 0.6667, 0.5, 0.4599], ["Si", 0.8333, 0.8333, 0.4599], ["Si", 0.6667, 1.0, 0.4599], ["Si", 0.8333, 0.3333, 0.4599], ["Si", 0.0, 0.6667, 0.4599], ["Si", 0.0, 0.1667, 0.4599], ["C", 0.1667, 0.6667, 0.447], ["C", 0.3333, 0.0, 0.447], ["C", 0.1667, 0.1667, 0.447], ["C", 0.3333, 0.5, 0.447], ["C", 0.5, 0.8333, 0.447], ["C", 0.5, 0.3333, 0.447], ["C", 0.6667, 0.6667, 0.447], ["C", 0.8333, 0.0, 0.447], ["C", 0.6667, 0.1667, 0.447], ["C", 0.8333, 0.5, 0.447], ["C", 0.0, 0.8333, 0.447], ["C", 0.0, 0.3333, 0.447], ["Si", 0.1667, 0.6667, 0.4081], ["Si", 0.3333, 0.0, 0.4081], ["Si", 0.1667, 0.1667, 0.4081], ["Si", 0.3333, 0.5, 0.4081], ["Si", 0.5, 0.8333, 0.4081], ["Si", 0.5, 0.3333, 0.4081], ["Si", 0.6667, 0.6667, 0.4081], ["Si", 0.8333, 0.0, 0.4081], ["Si", 0.6667, 0.1667, 0.4081], ["Si", 0.8333, 0.5, 0.4081], ["Si", 0.0, 0.8333, 0.4081], ["Si", 0.0, 0.3333, 0.4081], ["C", 1.0, 0.5, 0.3953], ["C", 0.1667, 0.8333, 0.3953], ["C", 0.0, 0.0, 0.3953], ["C", 0.1667, 0.3333, 0.3953], ["C", 0.3333, 0.6667, 0.3953], ["C", 0.3333, 0.1667, 0.3953], ["C", 0.5, 0.5, 0.3953], ["C", 0.6667, 0.8333, 0.3953], ["C", 0.5, 1.0, 0.3953], ["C", 0.6667, 0.3333, 0.3953], ["C", 0.8333, 0.6667, 0.3953], ["C", 0.8333, 0.1667, 0.3953], ["Si", 1.0, 0.5, 0.3564], ["Si", 0.1667, 0.8333, 0.3564], ["Si", 0.0, 0.0, 0.3564], ["Si", 0.1667, 0.3333, 0.3564], ["Si", 0.3333, 0.6667, 0.3564], ["Si", 0.3333, 0.1667, 0.3564], ["Si", 0.5, 0.5, 0.3564], ["Si", 0.6667, 0.8333, 0.3564], ["Si", 0.5, 1.0, 0.3564], ["Si", 0.6667, 0.3333, 0.3564], ["Si", 0.8333, 0.6667, 0.3564], ["Si", 0.8333, 0.1667, 0.3564], ["C", 0.1667, 0.6667, 0.3434], ["C", 0.3333, 0.0, 0.3434], ["C", 0.1667, 0.1667, 0.3434], ["C", 0.3333, 0.5, 0.3434], ["C", 0.5, 0.8333, 0.3434], ["C", 0.5, 0.3333, 0.3434], ["C", 0.6667, 0.6667, 0.3434], ["C", 0.8333, 0.0, 0.3434], ["C", 0.6667, 0.1667, 0.3434], ["C", 0.8333, 0.5, 0.3434], ["C", 0.0, 0.8333, 0.3434], ["C", 0.0, 0.3333, 0.3434], ["H", 0.1667, 0.6667, 0.3214], ["H", 0.3333, 0.0, 0.3214], ["H", 0.1667, 0.1667, 0.3214], ["H", 0.3333, 0.5, 0.3214], ["H", 0.5, 0.8333, 0.3214], ["H", 0.5, 0.3333, 0.3214], ["H", 0.6667, 0.6667, 0.3214], ["H", 0.8333, 0.0, 0.3214], ["H", 0.6667, 0.1667, 0.3214], ["H", 0.8333, 0.5, 0.3214], ["H", 0.0, 0.8333, 0.3214], ["H", 0.0, 0.3333, 0.3214], ["Si", 0.0022, 0.5082, 0.9989], ["Si", 0.1688, 0.8379, 0.0015], ["Si", 0.9988, 0.0014, 0.0009], ["Si", 0.1687, 0.335, 0.0004], ["Si", 0.3373, 0.6701, 1.0], ["Si", 0.3308, 0.1694, 0.9984], ["Si", 0.5001, 0.5024, 0.9984], ["Si", 0.666, 0.8393, 0.9992], ["Si", 0.5052, 0.0069, 0.0007], ["Si", 0.6676, 0.3347, 0.0006], ["Si", 0.8365, 0.6715, 0.0001], ["Si", 0.833, 0.1696, 0.0005], ["C", 0.1697, 0.6694, 0.0131], ["C", 0.3362, 0.0052, 0.0124], ["C", 0.1667, 0.1691, 0.0136], ["C", 0.3343, 0.5023, 0.0131], ["C", 0.4994, 0.837, 0.0133], ["C", 0.4999, 0.3354, 0.012], ["C", 0.6677, 0.6701, 0.0116], ["C", 0.8328, 0.0031, 0.0133], ["C", 0.6687, 0.1703, 0.0147], ["C", 0.8342, 0.5028, 0.0129], ["C", 0.0009, 0.8361, 0.0142], ["C", 0.0019, 0.3388, 0.0117], ["Si", 0.1672, 0.6667, 0.0517], ["Si", 0.334, 0.0013, 0.0515], ["Si", 0.167, 0.1672, 0.0518], ["Si", 0.3336, 0.5003, 0.0516], ["Si", 0.4998, 0.8339, 0.0517], ["Si", 0.4997, 0.3336, 0.0511], ["Si", 0.6668, 0.6672, 0.051], ["Si", 0.8329, 0.0003, 0.0517], ["Si", 0.6669, 0.167, 0.0524], ["Si", 0.8336, 0.5004, 0.0516], ["Si", 0.9998, 0.8337, 0.0522], ["Si", 0.0003, 0.3346, 0.0512], ["C", 0.1667, 0.5, 0.0646], ["C", 0.3333, 0.8333, 0.0646], ["C", 0.1667, 1.0, 0.0646], ["C", 0.3333, 0.3333, 0.0646], ["C", 0.5, 0.6667, 0.0646], ["C", 0.5, 0.1667, 0.0646], ["C", 0.6667, 0.5, 0.0646], ["C", 0.8333, 0.8333, 0.0646], ["C", 0.6667, 1.0, 0.0646], ["C", 0.8333, 0.3333, 0.0646], ["C", 0.0, 0.6667, 0.0646], ["C", 0.0, 0.1667, 0.0646], ["Si", 0.1667, 0.5, 0.1035], ["Si", 0.3333, 0.8333, 0.1035], ["Si", 0.1667, 1.0, 0.1035], ["Si", 0.3333, 0.3333, 0.1035], ["Si", 0.5, 0.6667, 0.1035], ["Si", 0.5, 0.1667, 0.1035], ["Si", 0.6667, 0.5, 0.1035], ["Si", 0.8333, 0.8333, 0.1035], ["Si", 0.6667, 1.0, 0.1035], ["Si", 0.8333, 0.3333, 0.1035], ["Si", 0.0, 0.6667, 0.1035], ["Si", 0.0, 0.1667, 0.1035], ["C", 0.1667, 0.6667, 0.1165], ["C", 0.3333, 0.0, 0.1165], ["C", 0.1667, 0.1667, 0.1165], ["C", 0.3333, 0.5, 0.1165], ["C", 0.5, 0.8333, 0.1165], ["C", 0.5, 0.3333, 0.1165], ["C", 0.6667, 0.6667, 0.1165], ["C", 0.8333, 0.0, 0.1165], ["C", 0.6667, 0.1667, 0.1165], ["C", 0.8333, 0.5, 0.1165], ["C", 0.0, 0.8333, 0.1165], ["C", 0.0, 0.3333, 0.1165], ["Si", 0.1667, 0.6667, 0.1553], ["Si", 0.3333, 0.0, 0.1553], ["Si", 0.1667, 0.1667, 0.1553], ["Si", 0.3333, 0.5, 0.1553], ["Si", 0.5, 0.8333, 0.1553], ["Si", 0.5, 0.3333, 0.1553], ["Si", 0.6667, 0.6667, 0.1553], ["Si", 0.8333, 0.0, 0.1553], ["Si", 0.6667, 0.1667, 0.1553], ["Si", 0.8333, 0.5, 0.1553], ["Si", 0.0, 0.8333, 0.1553], ["Si", 0.0, 0.3333, 0.1553], ["C", 1.0, 0.5, 0.1681], ["C", 0.1667, 0.8333, 0.1681], ["C", 0.0, 0.0, 0.1681], ["C", 0.1667, 0.3333, 0.1681], ["C", 0.3333, 0.6667, 0.1681], ["C", 0.3333, 0.1667, 0.1681], ["C", 0.5, 0.5, 0.1681], ["C", 0.6667, 0.8333, 0.1681], ["C", 0.5, 1.0, 0.1681], ["C", 0.6667, 0.3333, 0.1681], ["C", 0.8333, 0.6667, 0.1681], ["C", 0.8333, 0.1667, 0.1681], ["Si", 1.0, 0.5, 0.2071], ["Si", 0.1667, 0.8333, 0.2071], ["Si", 0.0, 0.0, 0.2071], ["Si", 0.1667, 0.3333, 0.2071], ["Si", 0.3333, 0.6667, 0.2071], ["Si", 0.3333, 0.1667, 0.2071], ["Si", 0.5, 0.5, 0.2071], ["Si", 0.6667, 0.8333, 0.2071], ["Si", 0.5, 1.0, 0.2071], ["Si", 0.6667, 0.3333, 0.2071], ["Si", 0.8333, 0.6667, 0.2071], ["Si", 0.8333, 0.1667, 0.2071], ["C", 0.1667, 0.6667, 0.2201], ["C", 0.3333, 0.0, 0.2201], ["C", 0.1667, 0.1667, 0.2201], ["C", 0.3333, 0.5, 0.2201], ["C", 0.5, 0.8333, 0.2201], ["C", 0.5, 0.3333, 0.2201], ["C", 0.6667, 0.6667, 0.2201], ["C", 0.8333, 0.0, 0.2201], ["C", 0.6667, 0.1667, 0.2201], ["C", 0.8333, 0.5, 0.2201], ["C", 0.0, 0.8333, 0.2201], ["C", 0.0, 0.3333, 0.2201], ["H", 0.1667, 0.6667, 0.2421], ["H", 0.3333, 0.0, 0.2421], ["H", 0.1667, 0.1667, 0.2421], ["H", 0.3333, 0.5, 0.2421], ["H", 0.5, 0.8333, 0.2421], ["H", 0.5, 0.3333, 0.2421], ["H", 0.6667, 0.6667, 0.2421], ["H", 0.8333, 0.0, 0.2421], ["H", 0.6667, 0.1667, 0.2421], ["H", 0.8333, 0.5, 0.2421], ["H", 0.0, 0.8333, 0.2421], ["H", 0.0, 0.3333, 0.2421], ["Si", 0.995, 0.0593, 0.8894], ["O", 0.8169, 0.3092, 0.686], ["O", 0.2582, 0.6736, 0.7919], ["O", 0.2888, 0.4947, 0.9137], ["O", 0.831, 0.7941, 0.6951], ["Si", 0.5052, 0.1217, 0.7215], ["O", 0.8143, 0.3326, 0.8708], ["Si", 0.3769, 0.8544, 0.8907], ["O", 0.1886, 0.212, 0.6413], ["O", 0.8386, 0.1796, 0.595], ["Si", 0.8668, 0.478, 0.676], ["Ga", 0.0953, 0.5007, 0.8066], ["O", 0.6735, 0.1611, 0.6421], ["O", 0.9495, 0.6369, 0.8753], ["O", 0.2677, 0.0208, 0.6448], ["O", 0.8259, 0.0384, 0.8906], ["Ga", 0.8504, 0.9633, 0.7032], ["O", 0.3656, 0.6894, 0.5977], ["O", 0.7665, 0.9458, 0.7399], ["O", 0.0124, 0.5752, 0.692], ["O", 0.5668, 0.8285, 0.6463], ["O", 0.03, 0.7305, 0.9226], ["O", 0.9745, 0.2411, 0.6396], ["O", 0.3571, 0.7046, 0.8764], ["O", 0.5535, 0.4373, 0.7704], ["O", 0.2585, 0.1167, 0.7751], ["O", 0.1164, 0.8318, 0.7625], ["Si", 0.3142, 0.182, 0.6532], ["Si", 0.1637, 0.2918, 0.8429], ["Ga", 0.333, 0.4968, 0.9484], ["O", 0.9827, 0.5131, 0.7785], ["O", 0.155, 0.8263, 0.9684], ["O", 0.7825, 0.0703, 0.6831], ["Ga", 0.1224, 0.6632, 0.7582], ["O", 0.3812, 0.9543, 0.7821], ["O", 0.595, 0.7598, 0.9142], ["Ga", 0.8558, 0.5714, 0.8018], ["O", 0.33, 0.6602, 0.6754], ["O", 0.5323, 0.0294, 0.9672], ["Si", 0.6962, 0.6309, 0.6934], ["O", 0.8174, 0.1779, 0.9672], ["Ga", 0.978, 0.2392, 0.6783], ["O", 0.474, 0.3023, 0.6408], ["Si", 0.675, 0.1773, 0.9539], ["O", 0.9839, 0.4886, 0.597], ["Ga", 0.2289, 0.2794, 0.705], ["O", 0.2291, 0.863, 0.8835], ["O", 0.2815, 0.429, 0.8613], ["Si", 0.5, 0.7375, 0.6743], ["Si", 0.0127, 0.6915, 0.9541], ["O", 0.5011, 0.8049, 0.7611], ["Si", 0.1871, 0.2055, 0.7887], ["O", 0.351, 0.6659, 0.966], ["Si", 0.0539, 0.7883, 0.8911], ["O", 0.6808, 0.8103, 0.85], ["O", 0.87, 0.458, 0.6425], ["Si", 0.2573, 0.5306, 0.8835], ["O", 0.2518, 0.3745, 0.78], ["O", 0.0932, 0.1486, 0.9151], ["O", 0.4869, 0.4995, 0.9653], ["O", 0.0599, 0.1579, 0.8625], ["Ga", 0.8522, 0.9706, 0.7738], ["O", 0.9976, 0.9054, 0.8871], ["O", 0.0297, 0.1236, 0.7016], ["O", 0.6692, 0.3155, 0.9673], ["Si", 0.2275, 0.8696, 0.6305], ["Ga", 0.147, 0.1477, 0.9494], ["O", 0.3117, 0.1653, 0.9654], ["Ga", 0.4398, 0.4883, 0.7874], ["O", 0.0131, 0.0514, 0.5998], ["O", 0.7467, 0.5249, 0.6799], ["O", 0.5054, 0.4743, 0.5972], ["O", 0.9971, 0.0044, 0.968], ["O", 0.3642, 0.3728, 0.7308], ["Si", 0.4912, 0.8399, 0.6158], ["O", 0.7539, 0.8409, 0.7984], ["O", 0.6576, 0.8533, 0.9668], ["Si", 0.5908, 0.9015, 0.7348], ["O", 0.2336, 0.6541, 0.7328], ["Ga", 0.7328, 0.1583, 0.8881], ["O", 0.5964, 0.0556, 0.7372], ["O", 0.6383, 0.8404, 0.5982], ["O", 0.984, 0.5332, 0.8322], ["O", 0.561, 0.8324, 0.7045], ["Si", 0.5278, 0.4121, 0.7374], ["Ga", 0.1832, 0.5818, 0.6989], ["Si", 0.0754, 0.2019, 0.6184], ["O", 0.2292, 0.2198, 0.8216], ["O", 0.0187, 0.1235, 0.7796], ["O", 0.5477, 0.9752, 0.879], ["O", 0.6494, 0.3311, 0.5967], ["Ga", 0.8323, 0.2908, 0.622], ["O", 0.3612, 0.8468, 0.6343], ["Ga", 0.956, 0.6202, 0.6188], ["O", 0.5622, 0.6251, 0.6768], ["Si", 0.5009, 0.3279, 0.6086], ["O", 0.1767, 0.3324, 0.9662], ["O", 0.1592, 0.3348, 0.5968], ["Si", 0.6848, 0.1471, 0.674], ["Si", 0.2697, 0.9813, 0.7629], ["O", 0.1404, 0.3872, 0.6944], ["O", 0.8405, 0.6632, 0.5983], ["O", 0.3882, 0.8532, 0.9235], ["Si", 0.618, 0.7813, 0.8196], ["O", 0.5119, 0.9856, 0.5964], ["O", 0.5342, 0.1, 0.6895], ["Si", 0.4136, 0.8234, 0.7876], ["O", 0.3401, 0.0272, 0.7322], ["O", 0.3585, 0.1879, 0.595], ["Ga", 0.6448, 0.8548, 0.8828], ["O", 0.3229, 0.2086, 0.6855], ["O", 0.0087, 0.5419, 0.9655], ["Ga", 0.5177, 0.817, 0.9412], ["O", 0.8637, 0.6774, 0.9669], ["O", 0.5233, 0.8626, 0.8133], ["O", 0.0902, 0.4935, 0.8808], ["O", 0.0772, 0.7452, 0.6434], ["O", 0.6775, 0.1786, 0.9218], ["O", 0.0737, 0.3449, 0.8246], ["O", 0.1786, 0.8565, 0.5975], ["Si", 0.9549, 0.492, 0.865], ["O", 0.6426, 0.5679, 0.7242], ["O", 0.5068, 0.6106, 0.8147], ["O", 0.5702, 0.2901, 0.7287]]}, "structure_after_r2scan": {"lattice_angstrom": [[9.228, 5.328, 0.0], [-9.228, 5.328, 0.0], [0.0, 0.0, 48.635]], "sites_fractional": [["Si", 0.0017, 0.4996, 0.5633], ["Si", 0.1716, 0.8374, 0.5644], ["Si", 0.0023, 0.0077, 0.5658], ["Si", 0.1665, 0.3338, 0.5636], ["Si", 0.3398, 0.6692, 0.5645], ["Si", 0.3369, 0.1679, 0.5615], ["Si", 0.5019, 0.498, 0.5641], ["Si", 0.6636, 0.8358, 0.5657], ["Si", 0.5036, 0.9963, 0.564], ["Si", 0.6669, 0.3327, 0.5624], ["Si", 0.8359, 0.6665, 0.5656], ["Si", 0.834, 0.169, 0.5624], ["C", 0.1691, 0.668, 0.5514], ["C", 0.3362, 0.9999, 0.5504], ["C", 0.1677, 0.167, 0.5505], ["C", 0.3344, 0.499, 0.5515], ["C", 0.5001, 0.8315, 0.5491], ["C", 0.5021, 0.3344, 0.5489], ["C", 0.6676, 0.6675, 0.5524], ["C", 0.8331, 0.9991, 0.5514], ["C", 0.6656, 0.1659, 0.5502], ["C", 0.8335, 0.4999, 0.5504], ["C", 0.0012, 0.8369, 0.5526], ["C", 0.0017, 0.3341, 0.5497], ["Si", 0.1679, 0.6674, 0.5124], ["Si", 0.3344, 0.9998, 0.5119], ["Si", 0.1666, 0.1667, 0.5119], ["Si", 0.3339, 0.5003, 0.5123], ["Si", 0.5005, 0.8334, 0.5115], ["Si", 0.5009, 0.3342, 0.5111], ["Si", 0.6672, 0.6675, 0.5128], ["Si", 0.8334, 0.9993, 0.5124], ["Si", 0.6662, 0.1665, 0.5117], ["Si", 0.8335, 0.5004, 0.5119], ["Si", 0.0003, 0.8347, 0.5129], ["Si", 0.0008, 0.334, 0.5116], ["C", 0.1667, 0.5, 0.4989], ["C", 0.3333, 0.8333, 0.4989], ["C", 0.1667, 1.0, 0.4989], ["C", 0.3333, 0.3333, 0.4989], ["C", 0.5, 0.6667, 0.4989], ["C", 0.5, 0.1667, 0.4989], ["C", 0.6667, 0.5, 0.4989], ["C", 0.8333, 0.8333, 0.4989], ["C", 0.6667, 1.0, 0.4989], ["C", 0.8333, 0.3333, 0.4989], ["C", 0.0, 0.6667, 0.4989], ["C", 0.0, 0.1667, 0.4989], ["Si", 0.1667, 0.5, 0.4599], ["Si", 0.3333, 0.8333, 0.4599], ["Si", 0.1667, 1.0, 0.4599], ["Si", 0.3333, 0.3333, 0.4599], ["Si", 0.5, 0.6667, 0.4599], ["Si", 0.5, 0.1667, 0.4599], ["Si", 0.6667, 0.5, 0.4599], ["Si", 0.8333, 0.8333, 0.4599], ["Si", 0.6667, 1.0, 0.4599], ["Si", 0.8333, 0.3333, 0.4599], ["Si", 0.0, 0.6667, 0.4599], ["Si", 0.0, 0.1667, 0.4599], ["C", 0.1667, 0.6667, 0.447], ["C", 0.3333, 0.0, 0.447], ["C", 0.1667, 0.1667, 0.447], ["C", 0.3333, 0.5, 0.447], ["C", 0.5, 0.8333, 0.447], ["C", 0.5, 0.3333, 0.447], ["C", 0.6667, 0.6667, 0.447], ["C", 0.8333, 0.0, 0.447], ["C", 0.6667, 0.1667, 0.447], ["C", 0.8333, 0.5, 0.447], ["C", 0.0, 0.8333, 0.447], ["C", 0.0, 0.3333, 0.447], ["Si", 0.1667, 0.6667, 0.4081], ["Si", 0.3333, 0.0, 0.4081], ["Si", 0.1667, 0.1667, 0.4081], ["Si", 0.3333, 0.5, 0.4081], ["Si", 0.5, 0.8333, 0.4081], ["Si", 0.5, 0.3333, 0.4081], ["Si", 0.6667, 0.6667, 0.4081], ["Si", 0.8333, 0.0, 0.4081], ["Si", 0.6667, 0.1667, 0.4081], ["Si", 0.8333, 0.5, 0.4081], ["Si", 0.0, 0.8333, 0.4081], ["Si", 0.0, 0.3333, 0.4081], ["C", 1.0, 0.5, 0.3953], ["C", 0.1667, 0.8333, 0.3953], ["C", 0.0, 0.0, 0.3953], ["C", 0.1667, 0.3333, 0.3953], ["C", 0.3333, 0.6667, 0.3953], ["C", 0.3333, 0.1667, 0.3953], ["C", 0.5, 0.5, 0.3953], ["C", 0.6667, 0.8333, 0.3953], ["C", 0.5, 1.0, 0.3953], ["C", 0.6667, 0.3333, 0.3953], ["C", 0.8333, 0.6667, 0.3953], ["C", 0.8333, 0.1667, 0.3953], ["Si", 1.0, 0.5, 0.3564], ["Si", 0.1667, 0.8333, 0.3564], ["Si", 0.0, 0.0, 0.3564], ["Si", 0.1667, 0.3333, 0.3564], ["Si", 0.3333, 0.6667, 0.3564], ["Si", 0.3333, 0.1667, 0.3564], ["Si", 0.5, 0.5, 0.3564], ["Si", 0.6667, 0.8333, 0.3564], ["Si", 0.5, 1.0, 0.3564], ["Si", 0.6667, 0.3333, 0.3564], ["Si", 0.8333, 0.6667, 0.3564], ["Si", 0.8333, 0.1667, 0.3564], ["C", 0.1667, 0.6667, 0.3434], ["C", 0.3333, 0.0, 0.3434], ["C", 0.1667, 0.1667, 0.3434], ["C", 0.3333, 0.5, 0.3434], ["C", 0.5, 0.8333, 0.3434], ["C", 0.5, 0.3333, 0.3434], ["C", 0.6667, 0.6667, 0.3434], ["C", 0.8333, 0.0, 0.3434], ["C", 0.6667, 0.1667, 0.3434], ["C", 0.8333, 0.5, 0.3434], ["C", 0.0, 0.8333, 0.3434], ["C", 0.0, 0.3333, 0.3434], ["H", 0.1667, 0.6667, 0.3214], ["H", 0.3333, 0.0, 0.3214], ["H", 0.1667, 0.1667, 0.3214], ["H", 0.3333, 0.5, 0.3214], ["H", 0.5, 0.8333, 0.3214], ["H", 0.5, 0.3333, 0.3214], ["H", 0.6667, 0.6667, 0.3214], ["H", 0.8333, 0.0, 0.3214], ["H", 0.6667, 0.1667, 0.3214], ["H", 0.8333, 0.5, 0.3214], ["H", 0.0, 0.8333, 0.3214], ["H", 0.0, 0.3333, 0.3214], ["Si", 0.0, 0.5037, 0.9992], ["Si", 0.1659, 0.8342, 0.0009], ["Si", 0.9964, 0.9986, 0.0008], ["Si", 0.1664, 0.3314, 0.0002], ["Si", 0.3342, 0.6656, 1.0], ["Si", 0.3285, 0.1661, 0.998], ["Si", 0.4989, 0.4996, 0.9982], ["Si", 0.6647, 0.8367, 0.9988], ["Si", 0.5021, 0.0026, 0.0008], ["Si", 0.6655, 0.3312, 0.0], ["Si", 0.8347, 0.6683, 0.9998], ["Si", 0.8314, 0.1665, 0.0004], ["C", 0.1676, 0.6665, 0.013], ["C", 0.3332, 0.0014, 0.0121], ["C", 0.1645, 0.1658, 0.0135], ["C", 0.3322, 0.4986, 0.0129], ["C", 0.4969, 0.833, 0.0131], ["C", 0.4981, 0.3321, 0.0117], ["C", 0.666, 0.6673, 0.0114], ["C", 0.8303, 0.9999, 0.0132], ["C", 0.6662, 0.167, 0.0144], ["C", 0.8314, 0.4989, 0.0128], ["C", 0.9988, 0.8331, 0.0139], ["C", 0.9999, 0.3351, 0.0117], ["Si", 0.1672, 0.6666, 0.0516], ["Si", 0.3336, 0.0007, 0.0513], ["Si", 0.1669, 0.1669, 0.0517], ["Si", 0.3334, 0.4998, 0.0515], ["Si", 0.4996, 0.8335, 0.0516], ["Si", 0.4996, 0.3333, 0.0509], ["Si", 0.6669, 0.667, 0.0508], ["Si", 0.8328, 1.0, 0.0516], ["Si", 0.6668, 0.1668, 0.0522], ["Si", 0.8331, 0.4999, 0.0515], ["Si", 0.9998, 0.8335, 0.0519], ["Si", 0.0003, 0.3341, 0.0512], ["C", 0.1667, 0.5, 0.0646], ["C", 0.3333, 0.8333, 0.0646], ["C", 0.1667, 1.0, 0.0646], ["C", 0.3333, 0.3333, 0.0646], ["C", 0.5, 0.6667, 0.0646], ["C", 0.5, 0.1667, 0.0646], ["C", 0.6667, 0.5, 0.0646], ["C", 0.8333, 0.8333, 0.0646], ["C", 0.6667, 1.0, 0.0646], ["C", 0.8333, 0.3333, 0.0646], ["C", 0.0, 0.6667, 0.0646], ["C", 0.0, 0.1667, 0.0646], ["Si", 0.1667, 0.5, 0.1035], ["Si", 0.3333, 0.8333, 0.1035], ["Si", 0.1667, 1.0, 0.1035], ["Si", 0.3333, 0.3333, 0.1035], ["Si", 0.5, 0.6667, 0.1035], ["Si", 0.5, 0.1667, 0.1035], ["Si", 0.6667, 0.5, 0.1035], ["Si", 0.8333, 0.8333, 0.1035], ["Si", 0.6667, 1.0, 0.1035], ["Si", 0.8333, 0.3333, 0.1035], ["Si", 0.0, 0.6667, 0.1035], ["Si", 0.0, 0.1667, 0.1035], ["C", 0.1667, 0.6667, 0.1165], ["C", 0.3333, 0.0, 0.1165], ["C", 0.1667, 0.1667, 0.1165], ["C", 0.3333, 0.5, 0.1165], ["C", 0.5, 0.8333, 0.1165], ["C", 0.5, 0.3333, 0.1165], ["C", 0.6667, 0.6667, 0.1165], ["C", 0.8333, 0.0, 0.1165], ["C", 0.6667, 0.1667, 0.1165], ["C", 0.8333, 0.5, 0.1165], ["C", 0.0, 0.8333, 0.1165], ["C", 0.0, 0.3333, 0.1165], ["Si", 0.1667, 0.6667, 0.1553], ["Si", 0.3333, 0.0, 0.1553], ["Si", 0.1667, 0.1667, 0.1553], ["Si", 0.3333, 0.5, 0.1553], ["Si", 0.5, 0.8333, 0.1553], ["Si", 0.5, 0.3333, 0.1553], ["Si", 0.6667, 0.6667, 0.1553], ["Si", 0.8333, 0.0, 0.1553], ["Si", 0.6667, 0.1667, 0.1553], ["Si", 0.8333, 0.5, 0.1553], ["Si", 0.0, 0.8333, 0.1553], ["Si", 0.0, 0.3333, 0.1553], ["C", 1.0, 0.5, 0.1681], ["C", 0.1667, 0.8333, 0.1681], ["C", 0.0, 0.0, 0.1681], ["C", 0.1667, 0.3333, 0.1681], ["C", 0.3333, 0.6667, 0.1681], ["C", 0.3333, 0.1667, 0.1681], ["C", 0.5, 0.5, 0.1681], ["C", 0.6667, 0.8333, 0.1681], ["C", 0.5, 1.0, 0.1681], ["C", 0.6667, 0.3333, 0.1681], ["C", 0.8333, 0.6667, 0.1681], ["C", 0.8333, 0.1667, 0.1681], ["Si", 1.0, 0.5, 0.2071], ["Si", 0.1667, 0.8333, 0.2071], ["Si", 0.0, 0.0, 0.2071], ["Si", 0.1667, 0.3333, 0.2071], ["Si", 0.3333, 0.6667, 0.2071], ["Si", 0.3333, 0.1667, 0.2071], ["Si", 0.5, 0.5, 0.2071], ["Si", 0.6667, 0.8333, 0.2071], ["Si", 0.5, 1.0, 0.2071], ["Si", 0.6667, 0.3333, 0.2071], ["Si", 0.8333, 0.6667, 0.2071], ["Si", 0.8333, 0.1667, 0.2071], ["C", 0.1667, 0.6667, 0.2201], ["C", 0.3333, 0.0, 0.2201], ["C", 0.1667, 0.1667, 0.2201], ["C", 0.3333, 0.5, 0.2201], ["C", 0.5, 0.8333, 0.2201], ["C", 0.5, 0.3333, 0.2201], ["C", 0.6667, 0.6667, 0.2201], ["C", 0.8333, 0.0, 0.2201], ["C", 0.6667, 0.1667, 0.2201], ["C", 0.8333, 0.5, 0.2201], ["C", 0.0, 0.8333, 0.2201], ["C", 0.0, 0.3333, 0.2201], ["H", 0.1667, 0.6667, 0.2421], ["H", 0.3333, 0.0, 0.2421], ["H", 0.1667, 0.1667, 0.2421], ["H", 0.3333, 0.5, 0.2421], ["H", 0.5, 0.8333, 0.2421], ["H", 0.5, 0.3333, 0.2421], ["H", 0.6667, 0.6667, 0.2421], ["H", 0.8333, 0.0, 0.2421], ["H", 0.6667, 0.1667, 0.2421], ["H", 0.8333, 0.5, 0.2421], ["H", 0.0, 0.8333, 0.2421], ["H", 0.0, 0.3333, 0.2421], ["Si", 0.9762, 0.0242, 0.8903], ["O", 0.8108, 0.2781, 0.6858], ["O", 0.2405, 0.6275, 0.7915], ["O", 0.2678, 0.4584, 0.9139], ["O", 0.8218, 0.7575, 0.6973], ["Si", 0.4985, 0.0826, 0.7235], ["O", 0.7951, 0.2947, 0.8703], ["Si", 0.3597, 0.824, 0.8905], ["O", 0.1905, 0.2016, 0.6413], ["O", 0.8363, 0.1731, 0.595], ["Si", 0.8602, 0.4467, 0.6759], ["Ga", 0.0796, 0.4599, 0.8069], ["O", 0.6621, 0.1226, 0.6437], ["O", 0.933, 0.6034, 0.8746], ["O", 0.2638, 0.0066, 0.644], ["O", 0.805, 0.9988, 0.8917], ["Ga", 0.8447, 0.9284, 0.7049], ["O", 0.3652, 0.6799, 0.5973], ["O", 0.755, 0.9032, 0.7415], ["O", 0.0091, 0.5445, 0.6907], ["O", 0.5565, 0.8001, 0.6464], ["O", 0.0198, 0.7014, 0.9219], ["O", 0.9677, 0.2151, 0.6403], ["O", 0.3378, 0.6709, 0.8768], ["O", 0.5504, 0.4019, 0.7715], ["O", 0.2469, 0.0714, 0.7777], ["O", 0.1033, 0.7912, 0.7622], ["Si", 0.314, 0.1678, 0.653], ["Si", 0.1436, 0.2527, 0.8437], ["Ga", 0.3332, 0.4903, 0.9479], ["O", 0.9646, 0.4736, 0.7788], ["O", 0.1489, 0.8181, 0.9676], ["O", 0.778, 0.0377, 0.6846], ["Ga", 0.1074, 0.6222, 0.7582], ["O", 0.3672, 0.907, 0.7824], ["O", 0.5607, 0.7233, 0.9163], ["Ga", 0.8404, 0.5186, 0.8027], ["O", 0.322, 0.6232, 0.6749], ["O", 0.5269, 0.02, 0.967], ["Si", 0.6865, 0.5954, 0.6942], ["O", 0.8145, 0.1727, 0.967], ["Ga", 0.9735, 0.2024, 0.6789], ["O", 0.4734, 0.2897, 0.6407], ["Si", 0.6702, 0.1678, 0.9539], ["O", 0.9929, 0.4901, 0.5963], ["Ga", 0.2211, 0.2428, 0.7065], ["O", 0.2117, 0.8294, 0.8817], ["O", 0.2606, 0.3934, 0.8614], ["Si", 0.4926, 0.7047, 0.6741], ["Si", 0.0073, 0.6793, 0.9541], ["O", 0.4865, 0.7576, 0.7614], ["Si", 0.1716, 0.1581, 0.7907], ["O", 0.3451, 0.6568, 0.9658], ["Si", 0.0384, 0.7563, 0.8904], ["O", 0.6543, 0.7607, 0.8523], ["O", 0.8618, 0.4309, 0.6421], ["Si", 0.2388, 0.4966, 0.8838], ["O", 0.2386, 0.3255, 0.781], ["O", 0.0808, 0.1179, 0.9147], ["O", 0.4861, 0.4954, 0.9651], ["O", 0.0329, 0.1205, 0.8627], ["Ga", 0.8347, 0.9205, 0.776], ["O", 0.9791, 0.871, 0.8866], ["O", 0.0257, 0.0846, 0.7016], ["O", 0.6644, 0.3072, 0.9666], ["Si", 0.2218, 0.8534, 0.6304], ["Ga", 0.1418, 0.1419, 0.9494], ["O", 0.3073, 0.1591, 0.9649], ["Ga", 0.4258, 0.4384, 0.7886], ["O", 0.0125, 0.0416, 0.5995], ["O", 0.7399, 0.4924, 0.6803], ["O", 0.503, 0.4681, 0.5974], ["O", 0.9919, 0.0004, 0.9679], ["O", 0.353, 0.3246, 0.7332], ["Si", 0.4867, 0.826, 0.6162], ["O", 0.7341, 0.791, 0.8005], ["O", 0.6542, 0.8493, 0.9663], ["Si", 0.5796, 0.8585, 0.7358], ["O", 0.2185, 0.6101, 0.7333], ["Ga", 0.7127, 0.121, 0.8885], ["O", 0.5864, 0.0129, 0.739], ["O", 0.6381, 0.8369, 0.5982], ["O", 0.9596, 0.4893, 0.8317], ["O", 0.5514, 0.7959, 0.705], ["Si", 0.5193, 0.3712, 0.7386], ["Ga", 0.1757, 0.5453, 0.6987], ["Si", 0.0759, 0.1898, 0.6185], ["O", 0.2109, 0.1768, 0.8236], ["O", 0.0037, 0.0725, 0.7808], ["O", 0.5317, 0.9407, 0.8785], ["O", 0.6463, 0.3242, 0.5967], ["Ga", 0.8179, 0.257, 0.6246], ["O", 0.3565, 0.8314, 0.6349], ["Ga", 0.9478, 0.6001, 0.6189], ["O", 0.5592, 0.5958, 0.6762], ["Si", 0.4989, 0.3216, 0.6086], ["O", 0.1739, 0.3267, 0.9658], ["O", 0.1552, 0.3242, 0.5971], ["Si", 0.6787, 0.1132, 0.6757], ["Si", 0.2578, 0.9393, 0.7639], ["O", 0.1329, 0.3505, 0.6955], ["O", 0.8392, 0.6542, 0.5986], ["O", 0.3742, 0.8367, 0.9231], ["Si", 0.5963, 0.7314, 0.8216], ["O", 0.5073, 0.9744, 0.5967], ["O", 0.5284, 0.0633, 0.6914], ["Si", 0.3983, 0.7757, 0.7879], ["O", 0.3316, 0.9916, 0.7335], ["O", 0.3566, 0.1835, 0.5948], ["Ga", 0.6244, 0.8159, 0.8849], ["O", 0.3245, 0.1898, 0.6854], ["O", 0.0051, 0.5322, 0.9657], ["Ga", 0.5044, 0.8074, 0.9428], ["O", 0.8603, 0.6704, 0.9665], ["O", 0.5044, 0.8136, 0.814], ["O", 0.0718, 0.4585, 0.88], ["O", 0.0709, 0.7282, 0.643], ["O", 0.6673, 0.1564, 0.9217], ["O", 0.0553, 0.3018, 0.8236], ["O", 0.1798, 0.8475, 0.5974], ["Si", 0.9339, 0.4553, 0.8654], ["O", 0.6262, 0.5258, 0.7242], ["O", 0.4864, 0.5615, 0.8157], ["O", 0.5663, 0.2516, 0.7305]]}, "definitions": "The barrier for holes is the channel's valence edge less the insulator's, and that for electrons is the insulator's conduction edge less the channel's. By our own rule, the glass's valence edge passes over one filled level for every 20 anions, which in oxides usually puts it 0.2 to 0.7 eV under the highest, and with nitrogen can put it further. Its conduction edge passes over up to as many empty levels that are spread over fewer than ten atoms.", "run_times": ["r²SCAN and HSE06 on the channel's crystal (8 atoms): 8 s on 16 vCPUs (Intel Xeon).", "melt, quench and vibrations of the glass with PET-MAD, 6 runs (112 atoms): 2,393 to 4,398 s each on 4 vCPUs (AMD EPYC).", "r²SCAN relaxation of the glass in the DFT code, 6 runs (112 atoms): 117 to 2,294 s each on 16 vCPUs (AMD EPYC, Intel Xeon).", "levels of the glass in the DFT code, once with HSE06 and twice with dielectric-dependent PBE0, 6 runs (112 atoms): 257 to 358 s each on 16 vCPUs (AMD EPYC).", "melt and quench of the insulator on the channel with PET-MAD, 10 runs (292 atoms): 528 to 5,545 s each on 16 vCPUs (AMD EPYC, Intel Xeon).", "r²SCAN relaxation of the stack in the DFT code, 10 runs (388 atoms): 215 to 471 s each on 16 vCPUs (Intel Xeon)."]}